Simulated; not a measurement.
{"formula": "Bi2MoO4(TeO3)2", "space_group": "C2/c", "property": "relaxed structure and formation energy", "method": {"name": "r²SCAN+rVV10", "program": "dft", "known_error": "On layered crystals in our tests, it missed measured formation enthalpies by 0.08 eV per atom and volumes by 1.9% on average. Its competing phases and elements may have used any of our builds. Put on one zero, their energies agreed within 0.13 meV per atom in nine of ten, but about one magnetic run in fifty ended in another state."}, "notes": ["A learned potential took the relaxation's first steps, and DFT finished it. No distortion of lower symmetry was looked for, except any that an order of spins or orbitals brings, so the crystal may be unstable against one.", "The values with spin–orbit coupling rest on a further run, with no atom moved. All the others leave it out. In our tests on four compounds of Pb, formation energies lay 0.12 eV per atom below measured enthalpies on average without the coupling, and 0.03 below with it.", "The hull is built from a list of measured and predicted phases of these elements, in the same method. Most of those were relaxed by a learned potential and then loosely by DFT, which in a few left the potential's cell as it was.", "In our tests the cohesive energies of 22 transition metals missed by 0.4 eV per atom on average, and a compound carries its elements' errors in proportion.", "Without spin–orbit coupling, which lowers free atoms of Tl, Pb, Bi and Po, the cohesive energy is too high.", "A label such as O1 counts that element's sites, in the structure's order.", "Our list of phases has no other structure of this formula, so none was compared.", "Without spin–orbit coupling, a wide gap in r²SCAN+rVV10 of an oxide of Bi is typically within about 10% of the measured edge of absorption.", "With spin–orbit coupling a gap in r²SCAN+rVV10 is usually too narrow, so it needn't be nearer the real one than the gap without."], "caution": "Some of these results are doubtful; see the notes after them.", "values": {"formation_energy_eV_per_atom": -1.543, "energy_above_hull_meV_per_atom": 0, "cohesive_energy_eV_per_atom": 4.52, "band_gap_eV": 2.61, "gap_is_direct": false, "least_direct_gap_eV": 2.73, "density_g_per_cm3": 7.21, "volume_Å3_per_atom": 14.26, "magnetic_order": "none", "formation_energy_with_spin_orbit_eV_per_atom": -1.466, "band_gap_with_spin_orbit_eV": 2.47, "least_direct_gap_with_spin_orbit_eV": 2.59, "dimensions_of_bonding": 2, "is_polar": false, "nearest_neighbours_Å": {"Mo–O": 1.75, "Te–O": 1.88, "Bi–O": 2.26}, "neighbours": {"Bi": "7 O at 2.26 to 2.78 Å [1 more O at 3.18 Å]", "Mo": "6 O (2 at 1.75, 2 at 1.89 and 2 at 2.24 Å) [MoO₆ octahedron, uneven bonds, angles 76 to 104°]", "Te": "3 O (1 at 1.88, 1 at 1.90 and 1 at 1.91 Å) [TeO₃ trigonal pyramid]", "O1": "1 Mo at 1.89 Å and 2 Bi at 2.26 and 2.32 Å", "O2": "1 Te at 1.91 Å and 2 Bi at 2.27 and 2.44 Å", "O3": "1 Mo at 1.75 Å", "O4": "1 Te at 1.88 Å, 1 Mo at 2.24 Å (Te–O–Mo 130°) and 1 Bi at 2.52 Å", "O5": "1 Te at 1.90 Å and 2 Bi at 2.41 and 2.78 Å"}, "shortest_distances_of_other_pairs_Å": {"Bi–Mo": 3.65, "Bi–Bi": 3.73}, "lowest_mixture_of_other_formulas": [{"formula": "Bi2MoTe3O12", "space_group": "Pnma", "share_of_atoms": 0.8, "formation_energy_eV_per_atom": -1.469, "structure_is_by_analogy": true}, {"formula": "Bi2MoO6", "space_group": "Pca2_1", "share_of_atoms": 0.2, "formation_energy_eV_per_atom": -1.803, "structure_is_from": "the Materials Project"}], "energy_above_that_mixture_meV_per_atom": -7}, "structure": {"cell": {"a": 12.523, "b": 5.622, "c": 12.154, "beta": 90.75}, "sites": [["Bi", "8f", 0.0914, 0.2431, 0.0467], ["Mo", "4e", 0, 0.8131, 0.25], ["Te", "8f", 0.193, 0.2672, 0.358], ["O", "8f", 0.0023, 0.0926, 0.8994], ["O", "8f", 0.0758, 0.3933, 0.4379], ["O", "8f", 0.1093, 0.3796, 0.7405], ["O", "8f", 0.1173, 0.1135, 0.2436], ["O", "8f", 0.2185, -0.0018, 0.4495]], "relaxed_in": "r²SCAN+rVV10", "before_relaxation": {"source": "a guess, made by putting other elements into another crystal's structure, and relaxing or resizing it with learned potentials", "space_group": "C2/c", "cell": {"a": 12.656, "b": 5.705, "c": 12.189, "beta": 90.94}, "sites": [["Bi", "8f", 0.0904, 0.2398, 0.0448], ["Mo", "4e", 0, 0.8198, 0.25], ["Te", "8f", 0.1909, 0.2685, 0.359], ["O", "8f", 0.0016, 0.0869, 0.8995], ["O", "8f", 0.0737, 0.3943, 0.4378], ["O", "8f", 0.1087, 0.3668, 0.744], ["O", "8f", 0.1162, 0.1206, 0.242], ["O", "8f", 0.2169, 0.0027, 0.4507]]}}, "notes_on_the_results": {"notes": ["Through its 7 O, Bi shares edges with 3 Bi and 1 Mo, and corners with 1 Mo and 5 Te. Through its 6 O, Mo shares edges with 2 Bi, and corners with 2 Bi and 2 Te. Through its 3 O, Te shares corners with 5 Bi and 1 Mo.", "The strongest bonds, judged by their lengths, form layers, and the shortest contact between those is Bi–O at 2.78 Å.", "The formation energy is relative to rhombohedral Bi, bcc Mo, trigonal Te and O₂ molecules.", "The relaxed crystal is itself among the listed phases, one built by analogy with a form of Bi₂WTe₂O₁₀.", "No moments survive from a start with parallel spins.", "The band gap is indirect, from the zone-boundary point k = (1, 0, 0) to the zone-boundary point k = (0.5, 0.5, 0). The least direct gap lies at the zone-boundary point k = (0.5, 0.5, 0). Here k is in the reciprocal axes of the conventional cell.", "Its band edges weren't searched for again with spin–orbit coupling, so its gap with that may be too wide."]}, "run_times": {"relaxation_and_ground_state": ["The learned potential PET-MAD, first guess at the structure, which DFT may not use (30 atoms): 14 s on 4 vCPUs (AMD EPYC).", "r²SCAN+rVV10 single point (30 atoms, 24 k-points, spin-polarised): 12 s on 16 vCPUs (AMD EPYC).", "r²SCAN+rVV10 single point (30 atoms, 16 k-points): 20 s on 4 vCPUs (AMD EPYC).", "r²SCAN+rVV10 relaxation, 2 runs (30 atoms): 21 s (108 k-points, 2 steps) and 25 s (24 k-points, 11 steps) on 16 vCPUs (AMD EPYC).", "r²SCAN+rVV10 single point with band energies, 2 runs (30 atoms, 24 k-points): 13 s (bands at 44 k-points) and 14 s (bands at 12 k-points) on 16 vCPUs (AMD EPYC).", "r²SCAN+rVV10+SOC single point with band energies (30 atoms, 16 k-points, bands at 11 k-points): 31 s on 16 vCPUs (AMD EPYC).", "Together these used 33 vCPU-minutes."]}}